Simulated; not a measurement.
{"formula": "ZrRuIr2", "space_group": "P4/mmm", "property": "Mössbauer parameters", "of": {"nucleus": "99Ru"}, "method": {"name": "r²SCAN", "program": "dft", "known_error": "In our tests its isomer shifts missed 11 measured ones by 0.06 mm/s on average, of a range of 1.9."}, "notes": ["The parameters are for atoms at rest. Velocities are for the γ ray of 89.4 keV. The coupling is eQVzz, for the excited level's tabulated quadrupole moment Q of +231 mb (Stone, IAEA, INDC(NDS)-0833, 2021).", "The isomer shift is against Ru metal, from the density at the nucleus by a straight line that is fitted to the measured shifts of 11 sites. Four of those are complex ions, which we calculated in salts of our own choice. We haven't compared this nucleus's calculated couplings with measured ones.", "Spin–orbit coupling is left out, which can move the gradients at and beside Ir. In our tests it moved some heavy elements' by next to nothing, and Bi's in Bi₂Se₃ by over half."], "structure": {"cell": {"a": 3.953, "c": 3.942}, "sites": [["Zr", "1a", 0, 0, 0], ["Ru", "1c", 0.5, 0.5, 0], ["Ir", "2e", 0, 0.5, 0.5]], "relaxed_in": "r²SCAN", "starting_structure": "a calculated one from the Alexandria database"}, "values": {"sites": {"Ru": {"isomer_shift_mm_per_s": -0.15, "quadrupole_coupling_mm_per_s": 0.06, "Vzz_1e21_V_per_m2": 0.75, "asymmetry": 0, "Vzz_axis": "along c"}}}, "ground_state": {"method": "r²SCAN", "program": "dft", "energy_above_hull_meV_per_atom": 50, "magnetic_order": "none"}, "notes_on_the_results": {"notes": ["By Löwdin's projections, Ru's d orbitals hold 7.32 electrons, and dxy + dx²−y² − (dxz + dyz)/2 − dz² is +0.24, with z along the axis of Vzz. These counts move charge from anions to cations, so they compare only between sites with like neighbours, and to about 0.03 electron. A positive imbalance makes Vzz more positive, but uneven p orbitals, which aren't counted, often outweigh it."]}, "run_times": {"this_property": ["r²SCAN single point with electric field gradients (4 atoms, 15,680 k-points): 17 s on 16 vCPUs (Intel Xeon).", "r²SCAN single point with electric field gradients (4 atoms, 6,300 k-points): 16 s on 4 vCPUs (AMD EPYC).", "r²SCAN single point (4 atoms, 3,528 k-points): 20 s on 4 vCPUs (Intel Xeon).", "Together these used 6.9 vCPU-minutes."]}}